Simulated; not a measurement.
{"formula": "La2Ir3CuAl4", "space_group": "P-4m2", "property": "relaxed structure and formation energy", "method": {"name": "r²SCAN", "program": "dft", "known_error": "On alloys and other crystals with few anions or none in our tests, it missed measured formation enthalpies by 0.05 eV per atom and volumes by 1.5% on average. Its competing phases and elements may have used any of our builds. Put on one zero, their energies agreed within 0.13 meV per atom in nine of ten, but about one magnetic run in fifty ended in another state."}, "notes": ["A learned potential took the relaxation's first steps, and DFT finished it. No distortion of lower symmetry was looked for, except any that an order of spins or orbitals brings, so the crystal may be unstable against one.", "The values with spin–orbit coupling rest on a further run, with no atom moved. All the others leave it out.", "The hull is built from a list of measured and predicted phases of these elements, in the same method. Most of those were relaxed by a learned potential and then loosely by DFT, which in a few left the potential's cell as it was.", "In our tests the cohesive energies of 22 transition metals missed by 0.4 eV per atom on average, and a compound carries its elements' errors in proportion.", "The states at the Fermi level are averaged over about 0.1 eV.", "A label such as Ir1 counts that element's sites, in the structure's order.", "The formation energy is relative to double hcp La, fcc Ir, fcc Cu and fcc Al.", "Our list of phases has no other structure of this formula, so none was compared."], "structure": {"cell": {"a": 4.242, "c": 10.475}, "sites": [["La", "2g", 0, 0.5, 0.2478], ["Ir", "1a", 0, 0, 0], ["Ir", "2g", 0, 0.5, 0.6347], ["Cu", "1b", 0.5, 0.5, 0], ["Al", "1c", 0.5, 0.5, 0.5], ["Al", "1d", 0, 0, 0.5], ["Al", "2g", 0, 0.5, 0.8797]], "relaxed_in": "r²SCAN", "before_relaxation": {"source": "a calculated one from the Alexandria database", "space_group": "P-4m2", "cell": {"a": 4.268, "c": 10.492}, "sites": [["La", "2g", 0, 0.5, 0.2477], ["Ir", "1a", 0, 0, 0], ["Ir", "2g", 0, 0.5, 0.6344], ["Cu", "1b", 0.5, 0.5, 0], ["Al", "1c", 0.5, 0.5, 0.5], ["Al", "1d", 0, 0, 0.5], ["Al", "2g", 0, 0.5, 0.8787]]}}, "values": {"formation_energy_eV_per_atom": -0.799, "energy_above_hull_meV_per_atom": 41, "cohesive_energy_eV_per_atom": 5.55, "band_gap_eV": 0.0, "states_at_fermi_level_per_eV_per_atom": 0.69, "unenhanced_sommerfeld_coefficient_mJ_per_K2_per_mol_of_atoms": 1.63, "density_g_per_cm3": 9.04, "volume_Å3_per_atom": 18.85, "magnetic_order": "none", "formation_energy_with_spin_orbit_eV_per_atom": -0.791, "band_gap_with_spin_orbit_eV": 0.0, "states_at_fermi_level_with_spin_orbit_per_eV_per_atom": 0.67, "dimensions_of_bonding": 3, "is_polar": false, "nearest_neighbours_Å": {"Cu–Al": 2.47, "Ir–Al": 2.47, "La–Ir": 3.24}, "neighbours": {"La": "6 Ir (4 at 3.24 and 2 at 3.35 Å), 8 Al (4 at 3.28 and 4 at 3.39 Å) and 2 Cu at 3.35 Å", "Ir1": "4 Al at 2.47 Å, 4 Cu at 3.00 Å and 4 La at 3.35 Å [distorted cuboctahedron]", "Ir2": "5 Al (4 at 2.55 and 1 at 2.57 Å) and 4 La at 3.24 Å", "Cu": "4 Al at 2.47 Å, 4 Ir at 3.00 Å and 4 La at 3.35 Å [distorted cuboctahedron]", "Al1 and Al2": "4 Ir at 2.55 Å, 4 Al at 3.00 Å and 4 La at 3.39 Å [distorted cuboctahedron]", "Al3": "3 Ir (2 at 2.47 and 1 at 2.57 Å), 2 Cu at 2.47 Å and 4 La at 3.28 Å"}, "lowest_mixture_of_other_formulas": [{"formula": "LaIr2Al2", "space_group": "P4/nmm", "share_of_atoms": 0.639, "formation_energy_eV_per_atom": -0.966, "structure_is_from": "OQMD"}, {"formula": "LaCu3Al2", "space_group": "Cmmm", "share_of_atoms": 0.2, "formation_energy_eV_per_atom": -0.401, "structure_is_from": "the Materials Project"}, {"formula": "LaIrAl", "space_group": "Pnma", "share_of_atoms": 0.083, "formation_energy_eV_per_atom": -0.888, "structure_is_by_analogy": true}, {"formula": "La2Ir3Al9", "space_group": "Cmcm", "share_of_atoms": 0.078, "formation_energy_eV_per_atom": -0.887, "structure_is_from": "the Materials Project"}], "energy_above_that_mixture_meV_per_atom": 41}, "notes_on_the_results": {"notes": ["No lower state came from starting with parallel or opposed spins."]}, "run_times": {"relaxation_and_ground_state": ["The learned potential PET-MAD, first guess at the structure, which DFT may not use (10 atoms): 11 s on 4 vCPUs (AMD EPYC).", "r²SCAN single point, 8 runs (10 atoms): from 11 s (196 k-points, light settings) to 26 s (196 k-points, spin-polarised, light settings) on 4 vCPUs (AMD EPYC), summing to 2.5 min.", "r²SCAN single point, 4 runs (20 atoms, spin-polarised, light settings): from 17 s (98 k-points) to 28 s (108 k-points) on 16 vCPUs (AMD EPYC), summing to 88 s.", "r²SCAN relaxation (10 atoms, 196 k-points, 6 steps): 22 s on 4 vCPUs (AMD EPYC).", "r²SCAN single point with band energies (10 atoms, 256 k-points, bands at 126 k-points): 13 s on 16 vCPUs (AMD EPYC).", "r²SCAN single point with density of states (10 atoms, 147 k-points, 1,176-point k-mesh for the density of states): 15 s on 4 vCPUs (AMD EPYC).", "r²SCAN+SOC single point with density of states (10 atoms, 147 k-points, 1,176-point k-mesh for the density of states): 34 s on 16 vCPUs (AMD EPYC).", "Together these used 49 vCPU-minutes."]}}